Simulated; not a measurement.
{"formula": "Sr4Mn3O8Cl2", "space_group": "I4/mmm", "property": "phonon spectrum", "method": {"name": "harmonic phonons by finite displacements in r²SCAN+U+rVV10", "program": "The DFT code for the forces and phonopy 4.13 for the interpolation, with our own scripts for the force constants and sums", "known_error": "In our tests of r²SCAN on magnetic insulators, mostly with a U, the highest optical frequency at Γ, without any longitudinal shift, was typically 1% from the measured one and at worst 35% (17 crystals), and the entropy, which lacks the spins' part, up to 22% too low (4)."}, "notes": ["The force constants are from frozen waves at 5 distinct wavevectors, on a superlattice that is at least 7 Å across.", "Its magnetic state has less symmetry than its space group, as has any distortion that comes with it, which can split modes, and where it makes two kinds of one named point, the softer is listed.", "The LO–TO splitting is from Born charges and ε∞ found by perturbation theory with PBEsol+U, on the crystal as relaxed in PBEsol+U, with a U of 3.9 eV on Mn, so the longitudinal modes and the highest frequency are less sure than the rest.", "The optical frequencies at Γ are without the shift of the longitudinal modes.", "On a superlattice under 10 Å across the displacements may be off by 5% or more, since it has few of the long waves on which they rest.", "The sums over the modes are given whether or not the crystal survives to each temperature, and leave out anharmonicity, thermal expansion and the spins' part.", "An instability between the calculated wavevectors could be missed, as could a weak one to a uniform strain.", "The Debye temperature is that of a Debye spectrum with the same mean frequency, and can lie far from the usual one, which rests on the sound waves.", "The dispersion's lines are in the reciprocal axes of the conventional cell, and run from Γ up to the wave that doubles the primitive cell. A point with * is interpolated, which is least sure for the lowest branches, and can make a real mode imaginary. At ζ = 0 the longitudinal modes have their shift for that direction. On a superlattice under 10 Å across, a low mode with * can be off by half or more, as one was in our test of HfVGe. The moments make some equivalent directions unlike. Each line is only one of those, and its indices don't say which.", "Wavevectors q are in the reciprocal axes of the conventional cell.", "The remaining notes are on the crystal's structure and ground state.", "In our tests on oxides, the gap in r²SCAN with a U missed measured ones by 0.5 eV on average, and was about as often too wide as too narrow.", "r²SCAN+U+rVV10 can choose the wrong magnetic order, or give one to a crystal that really has none."], "values": {"has_imaginary_modes": false, "highest_frequency_cm-1": 744, "optical_frequencies_at_gamma_cm-1": [62, 62, 75, 75, 95, 106, 110, 110, 161, 161, 169, 169, 170, 172, 172, 174, 183, 201, 201, 207, 212, 212, 239, 241, 242, 265, 273, 273, 288, 288, 296, 300, 300, 354, 354, 355, 355, 378, 454, 464, 497, 497, 537, 537, 537, 537, 594, 639], "highest_longitudinal_frequency_at_gamma_cm-1": 680, "frequencies_at_zone_boundary_cm-1": {"q = (0, 0, 1)": [28, 28, 32, 44, 44, 77, 85, 85, 108, 108, 129, 161, 161, 167, 167, 168, 174, 174, 187, 196, 201, 201, 212, 212, 222, 239, 241, 243, 267, 273, 273, 288, 288, 296, 300, 300, 354, 354, 355, 355, 430, 454, 471, 497, 497, 537, 537, 537, 537, 594, 662], "q = (1/2, 1/2, 0)": [48, 104, 105, 105, 120, 127, 128, 136, 137, 140, 141, 141, 143, 152, 155, 164, 164, 172, 172, 195, 203, 211, 222, 232, 236, 245, 276, 285, 285, 318, 318, 369, 369, 372, 372, 376, 400, 400, 430, 431, 431, 437, 437, 481, 482, 534, 557, 569, 720, 727, 744], "q = (1/2, 0, 1/2)": [80, 98, 105, 109, 110, 118, 133, 136, 140, 140, 140, 149, 158, 163, 175, 175, 179, 200, 202, 207, 222, 224, 232, 236, 245, 263, 293, 293, 305, 306, 308, 309, 318, 318, 339, 341, 358, 358, 406, 418, 435, 456, 465, 478, 513, 513, 539, 556, 662, 676, 700]}, "dispersion_cm-1": {"(ζ, 0, 0)": {"ζ = 0": [0, 0, 0, 62, 62, 75, 76, 95, 106, 110, 110, 161, 161, 169, 170, 172, 172, 174, 177, 183, 201, 205, 207, 212, 212, 239, 241, 242, 265, 273, 284, 288, 288, 296, 300, 324, 354, 354, 355, 378, 422, 454, 464, 497, 507, 537, 537, 537, 594, 639, 680], "ζ = 1/2*": [80, 98, 105, 109, 110, 118, 133, 136, 140, 140, 140, 148, 158, 163, 175, 175, 179, 200, 203, 205, 221, 225, 232, 234, 246, 263, 293, 293, 305, 306, 308, 309, 318, 318, 339, 341, 358, 358, 406, 418, 435, 456, 465, 478, 513, 513, 539, 556, 662, 676, 700], "ζ = 1": [28, 28, 32, 44, 44, 77, 85, 85, 108, 108, 129, 161, 161, 167, 167, 168, 174, 174, 187, 196, 201, 201, 212, 212, 222, 239, 241, 243, 267, 273, 273, 288, 288, 296, 300, 300, 354, 354, 355, 355, 430, 454, 471, 497, 497, 537, 537, 537, 537, 594, 662]}, "(ζ, ζ, 0)": {"ζ = 0": [0, 0, 0, 62, 62, 75, 76, 95, 106, 110, 110, 161, 161, 169, 170, 172, 172, 174, 177, 183, 201, 205, 207, 212, 212, 239, 241, 242, 265, 273, 284, 288, 288, 296, 300, 324, 354, 354, 355, 378, 422, 454, 464, 497, 507, 537, 537, 537, 594, 639, 680], "ζ = 1/4*": [95, 99, 99, 105, 110, 114, 116, 121, 126, 128, 135, 146, 161, 171, 180, 182, 187, 193, 202, 208, 211, 212, 216, 225, 244, 245, 251, 266, 284, 292, 297, 328, 329, 334, 337, 340, 362, 363, 374, 432, 434, 452, 459, 488, 490, 529, 535, 572, 670, 691, 723], "ζ = 1/2": [48, 104, 105, 105, 120, 127, 128, 136, 137, 140, 141, 141, 143, 152, 155, 164, 164, 172, 172, 195, 203, 211, 222, 232, 236, 245, 276, 285, 285, 318, 318, 369, 369, 372, 372, 376, 400, 400, 430, 431, 431, 437, 437, 481, 482, 534, 557, 569, 720, 727, 744]}, "(0, 0, ζ)": {"ζ = 0": [0, 0, 0, 62, 62, 75, 75, 95, 110, 110, 118, 161, 161, 169, 169, 170, 172, 172, 181, 201, 201, 207, 212, 212, 216, 239, 241, 242, 267, 273, 273, 288, 288, 296, 300, 300, 354, 354, 355, 355, 426, 454, 471, 497, 497, 537, 537, 537, 537, 594, 659], "ζ = 1/2*": [17, 17, 21, 54, 54, 81, 81, 86, 109, 109, 124, 161, 161, 168, 168, 169, 173, 173, 183, 201, 201, 202, 212, 212, 220, 239, 241, 242, 267, 273, 273, 288, 288, 296, 300, 300, 354, 354, 355, 355, 428, 454, 471, 497, 497, 537, 537, 537, 537, 594, 660], "ζ = 1": [28, 28, 32, 44, 44, 77, 85, 85, 108, 108, 129, 161, 161, 167, 167, 168, 174, 174, 187, 196, 201, 201, 212, 212, 222, 239, 241, 243, 267, 273, 273, 288, 288, 296, 300, 300, 354, 354, 355, 355, 430, 454, 471, 497, 497, 537, 537, 537, 537, 594, 662]}}, "density_of_states": {"bin_width_cm-1": 40, "percent_of_modes": [0, 1, 11, 14, 11, 12, 7, 7, 9, 4, 4, 6, 3, 4, 2, 0, 2, 3, 1]}, "mean_frequency_cm-1": 291, "mean_frequency_by_element_cm-1": {"Sr": 142, "Mn": 301, "O": 390, "Cl": 176}, "debye_temperature_of_the_mean_frequency_K": 558, "widest_gap_cm-1": 0, "zero_point_energy_meV_per_atom": 54.1, "vibrational_free_energy_meV_per_atom": {"50 K": 54, "100 K": 52, "200 K": 41, "298 K": 22, "600 K": -77, "1000 K": -265}, "vibrational_entropy_J_per_K_mol_atoms": {"50 K": 1.3, "100 K": 5.7, "200 K": 15.2, "298 K": 22.9, "600 K": 38.6, "1000 K": 50.9}, "isochoric_heat_capacity_J_per_K_mol_atoms": {"50 K": 3.4, "100 K": 9.9, "200 K": 17.4, "298 K": 20.7, "600 K": 23.7, "1000 K": 24.5}, "isochoric_specific_heat_at_298_K_J_per_g_K": 0.493, "mean_on_site_force_constant_N_per_m": {"Sr": 121, "Mn": 333, "O": 168, "Cl": 69}, "rms_displacement_along_one_axis_at_298_K_Å": {"Sr": 0.077, "Mn": 0.056, "O": 0.086, "Cl": 0.094}, "rms_displacement_along_one_axis_at_0_K_Å": {"Sr": 0.039, "Mn": 0.035, "O": 0.058, "Cl": 0.054}, "rms_displacement_by_axis_at_298_K_Å": {"Sr": {"c": 0.084, "perpendicular to c": 0.073}, "Mn": {"c": 0.06, "perpendicular to c": 0.054}, "O": {"c": 0.095, "perpendicular to c": 0.081}, "Cl": {"c": 0.102, "perpendicular to c": 0.089}}}, "structure": {"cell": {"a": 3.825, "c": 32.351}, "sites": [["Sr", "4e", 0, 0, 0.3214], ["Sr", "4e", 0, 0, 0.442], ["Mn", "2a", 0, 0, 0], ["Mn", "4e", 0, 0, 0.1201], ["O", "4c", 0, 0.5, 0], ["O", "4e", 0, 0, 0.0591], ["O", "8g", 0, 0.5, 0.1281], ["Cl", "4e", 0, 0, 0.2162]], "relaxed_in": "r²SCAN+U+rVV10 (U = 1.7 eV on Mn)", "starting_structure": "a calculated one from the Materials Project"}, "ground_state": {"method": "r²SCAN+U+rVV10", "program": "dft", "energy_above_hull_meV_per_atom": 0, "magnetic_order": "antiferromagnetic"}, "notes_on_the_results": {"notes": ["The zone's boundary is listed only where a wave doubles the cell. The softest mode there has 51% of its kinetic energy on Sr, 25% on Mn and 20% on O, and moves the atoms mostly perpendicular to c.", "The spectrum has no gap wider than 6 cm⁻¹.", "The forces are those of its calculated antiferromagnetic order at 0 K."]}, "run_times": {"this_property": ["r²SCAN+U+rVV10 single point, 76 runs (spin-polarised): from 62 s (34 atoms, 140 k-points) to 5.9 min (68 atoms, 70 k-points) on 16 vCPUs, summing to 5.2 h.", "PBEsol+U single point, 2 runs (34 atoms, 36 k-points, spin-polarised): 26 to 42 s each on 4 vCPUs (AMD EPYC).", "PBEsol+U single point (34 atoms, 160 k-points, spin-polarised): 73 s on 16 vCPUs (AMD EPYC).", "PBEsol+U search for the lowest filling of the orbitals (34 atoms, 9 k-points, spin-polarised, light settings): 13 s on 4 vCPUs (AMD EPYC).", "PBEsol+U relaxation, 3 runs (34 atoms, spin-polarised): from 22 s (42 k-points, 5 steps) to 27 s (60 k-points, 4 steps) on 16 vCPUs (AMD EPYC), summing to 74 s.", "PBEsol+U single point with band energies, 2 runs (34 atoms, 96 k-points, spin-polarised): 26 s (bands at 17 k-points) and 46 s (bands at 61 k-points) on 16 vCPUs (AMD EPYC).", "PBEsol+U DFPT permittivity and Born charges with their ground state (34 atoms, 60 k-points, further k-points of its own for the field's response, spin-polarised): 2.8 min on 16 vCPUs (AMD EPYC).", "phonopy, phonon spectrum and thermal properties from given force constants (17 atoms): 4 s on 4 vCPUs (AMD EPYC).", "phonopy, phonon density of states from given force constants (17 atoms): 2 s on 4 vCPUs (AMD EPYC).", "phonopy, phonon dispersion from given force constants (17 atoms): 2 s on 4 vCPUs (AMD EPYC).", "Together these used 85 vCPU-hours."]}}